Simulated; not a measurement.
{"formula": "Ba0.35Ca0.65MoO4", "space_group": "I4_1/a", "property": "random alloy", "of": {"alloy": "Ba1-xCaxMoO4", "x": 0.65}, "method": {"name": "r²SCAN on a special quasirandom cell of 120 atoms, at 0 K and without the entropy of mixing; the gap is HSE06's without spin–orbit coupling, self-consistent on one k-point, plus what a dense mesh adds in the end members, and with degenerate band edges averaged", "program": "The DFT code, and icet 4.0 for the arrangement", "known_error": "In our tests on 35 oxides of early transition metals to which it gave over 4 eV, HSE06's gap was always wider than the measured one, mostly an edge of absorption, by 1.0 eV on average; in 15 alloys, mostly of tetrahedral semiconductors, its bowing was 0.2 eV off on average."}, "notes": ["A point with no name holds a band edge of an end member, and in the alloy may lie on a valley's slope.", "In our tests two codes' mixing energies differed by up to 1.3 meV per atom, which here would be 0.03 eV in the interaction parameter.", "The distances are means over each shared site's 8 nearest atoms.", "The formation energy is relative to fcc Ca, bcc Ba, bcc Mo and O₂ molecules.", "Coordinates of k are in the reciprocal axes of the conventional cell."], "structure": {"origin_choice": 2, "cell": {"a": 5.361, "c": 11.912}, "sites": [[{"Ba": 0.35, "Ca": 0.65}, "4a", 0, 0.25, 0.125], ["Mo", "4b", 0, 0.25, 0.625], ["O", "16f", 0.1398, 0.0119, 0.7066]], "relaxed_in": "r²SCAN", "starting_structure": "one between the relaxed BaMoO4 and CaMoO4, both begun in the structure of BaMoO4, which is a measured one from the Crystallography Open Database"}, "values": {"band_gap_eV": 5.08, "band_gap_with_spin_orbit_eV": 5.08, "gap_type": "direct", "valence_top_at": "Γ", "conduction_bottom_at": "Γ", "gaps_to_the_conduction_edge_at_other_points_eV": {"near k = (0.38, 0.36, 1)": 5.34}, "bowing_at_this_x_eV": 0.23, "end_members_gaps_in_this_structure_eV": {"BaMoO4": 5.59, "CaMoO4": 4.88}, "mixing_energy_meV_per_atom": 22.5, "interaction_parameter_eV_per_shared_site": 0.593, "formation_energy_eV_per_atom": -2.734, "density_g_per_cm3": 4.54, "volume_Å3_per_atom": 14.26, "volume_above_vegards_law_percent": 0.3, "mean_nearest_neighbour_distances_Å": {"Ba–O": 2.7, "Ca–O": 2.51}}, "ground_state": {"method": "r²SCAN", "program": "dft", "energy_above_hull_meV_per_atom": 22}, "notes_on_the_results": {"notes": ["The structure is the supercell's average, in BaMoO4's symmetry, and the atoms lie up to 0.32 Å from its sites. A learned potential took the relaxation's first steps, and DFT finished it."]}, "run_times": {"this_property": ["r²SCAN single point, 2 runs (12 atoms): 10 s (4×4×4 k-mesh, spin-polarised) and 10 s (200 k-points) on 4 vCPUs (Intel Xeon).", "r²SCAN relaxation (12 atoms, 4×4×4 k-mesh, 5 steps): 11 s on 4 vCPUs (Intel Xeon).", "r²SCAN single point with band energies, 2 runs (12 atoms, 4×4×4 k-mesh): 8 s (bands at 3 k-points) and 12 s (bands at 44 k-points) on 4 vCPUs (Intel Xeon).", "The learned potential PET-MAD, first guess at the structure, which DFT may not use (12 atoms): 10 s on 4 vCPUs (AMD EPYC).", "r²SCAN single point, 5 runs (12 atoms): from 5 s (75 k-points, spin-polarised) to 10 s (80 k-points) on 4 vCPUs (AMD EPYC), summing to 33 s.", "r²SCAN relaxation, 2 runs (12 atoms): 6 s (75 k-points, 5 steps) and 6 s (32 k-points, 6 steps) on 4 vCPUs (AMD EPYC).", "r²SCAN relaxation (120 atoms, 2×2×2 k-mesh, 5 steps): 98 s on 16 vCPUs (Intel Xeon).", "r²SCAN single point with band energies, 4 runs (12 atoms): from 2 s (10 k-points, bands at 2 k-points) to 7 s (75 k-points, bands at 80 k-points) on 4 vCPUs (AMD EPYC), summing to 18 s.", "r²SCAN single point with band energies (120 atoms, 1 k-point, bands at 5 k-points): 39 s on 16 vCPUs (Intel Xeon).", "The learned potential PET-MAD, relaxations of the shaken end members, with the choice of their supercell (120 atoms): 68 s on 4 vCPUs (AMD EPYC).", "HSE06 single point with band energies, 4 runs (12 atoms, bands at 2 k-points): from 7 s to 23 s (both of those: 32 k-points) on 16 vCPUs (AMD EPYC), summing to 55 s.", "icet and the learned potential PET-MAD, search for a special quasirandom structure, and its relaxation to start DFT from (120 atoms): 88 s on 4 vCPUs (AMD EPYC).", "r²SCAN+SOC single point with band energies, 2 runs (12 atoms, 10 k-points, bands at 2 k-points): 5 to 11 s each on 4 vCPUs (AMD EPYC).", "HSE06 single point with unfolded bands (120 atoms, 1 k-point, bands at 2 k-points): 40 min on 16 vCPUs (Intel Xeon).", "Together these used 12 vCPU-hours.", "Its runs, timed or not, include those on its pure end members."]}}